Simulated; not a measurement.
{"series": "Binding of L, with a charge of −1, to give Sn(IV) with 4 × L, at a net charge of 0", "what_changes": "the ligand L", "about": "These values are gathered from the members' own records, and the series may have further members that aren't given here. A pair of members is compared in the methods that have both. The methods disagree on it if two put it in opposite orders, each by more than any stated margin, and it's otherwise too close to tell if one is within that margin. Signs are counted likewise. A percentage is null where the mean size is within the margin. Agreement between methods doesn't show that they're right.", "quantities": [{"quantity": "log₁₀ K of binding, with 12 outer waters", "methods_and_checks": ["Single points in def2-TZVPD and SMD water, with any CCSD(T) in a local approximation (DLPNO) and near its basis limit, on B3LYP-D4's structures and vibrations of the lowest forms that a learned potential proposed, at 25 °C. Any CCSD(T) has ωB97M-V's outer waters. All methods share their arrangements, which scatter by about 6 kJ/mol a solute, so small differences between members may be chance. Against 553 binding constants that were measured, or follow from measured constants, ωB97M-V's values with 12 outer waters were 2.5 powers of ten off on average (50% of their mean size), with a mean error of +1.8. The other methods' average misses were: PBE0-D3(BJ) 3.3, r²SCAN-D4 2.9, CCSD(T) 2.5 (on 131). Between like-charged cases that differ only in the ion or the ligand, the 2741 changes were off by 67% of their measured mean size, and 92% of the 1754 of a power of ten or more had the right sign. Within one oxidation state, the 2708 changes were off by 67% of their measured mean size, and 92% of the 1736 of a power of ten or more had the right sign. The check of ωB97M-V, whose marks were 2 powers of ten, 50% and 85%, was missed."], "members": [{"member": "chloride, as Cl⁻", "note": "[SnCl₃(H₂O)₃]⁺ + Cl⁻ ⇌ [SnCl₄(H₂O)₂] + H₂O.", "ωB97M-V": -0.6, "PBE0-D3(BJ)": 0.6, "r²SCAN-D4": -0.7, "CCSD(T)": 0.7}, {"member": "fluoride, as F⁻", "note": "[SnF₃(H₂O)₃]⁺ + F⁻ ⇌ [SnF₄(H₂O)₂] + H₂O.", "ωB97M-V": 5.1, "PBE0-D3(BJ)": 5.0, "r²SCAN-D4": 4.6, "CCSD(T)": 6.8}], "agreement": {"margin": 0.5, "all methods": {"on_each_member's_sign": {"agree": 1, "disagree": 1}, "on_each_pair's_order": {"agree": 1, "disagree": 0}}, "PBE0-D3(BJ) against ωB97M-V": {"on_each_member's_sign": {"agree": 1, "disagree": 1}, "on_each_pair's_order": {"agree": 1, "disagree": 0}, "mean_difference": 0.55, "mean_absolute_difference_as_percent_of_the_mean_size": 22.8, "mean_absolute_difference_in_changes_between_members_as_percent_of_their_mean_size": 22.8}, "r²SCAN-D4 against ωB97M-V": {"on_each_member's_sign": {"agree": 2, "disagree": 0}, "on_each_pair's_order": {"agree": 1, "disagree": 0}, "mean_difference": -0.3, "mean_absolute_difference_as_percent_of_the_mean_size": 10.5, "mean_absolute_difference_in_changes_between_members_as_percent_of_their_mean_size": 7.0}, "CCSD(T) against ωB97M-V": {"on_each_member's_sign": {"agree": 1, "disagree": 1}, "on_each_pair's_order": {"agree": 1, "disagree": 0}, "mean_difference": 1.5, "mean_absolute_difference_as_percent_of_the_mean_size": 52.6, "mean_absolute_difference_in_changes_between_members_as_percent_of_their_mean_size": 7.0}}}, {"quantity": "log₁₀ K of binding, with no outer waters", "methods_and_checks": ["Single points in def2-TZVPD and SMD water, with any CCSD(T) in a local approximation (DLPNO) and near its basis limit, on B3LYP-D4's structures and vibrations of the lowest forms that a learned potential proposed, at 25 °C. Each species' form was chosen by ωB97M-V, allowing for outer waters, and so needn't be its lowest without them, or in another method. Against 553 binding constants that were measured, or follow from measured constants, ωB97M-V's values with no outer waters were 9.3 powers of ten off on average (185% of their mean size), with a mean error of +9.3. The other methods' average misses were: PBE0-D3(BJ) 10.0, r²SCAN-D4 10.1, LC-ωPBE-D3(BJ) 10.4, CCSD(T) 9.1 (on 188). Between like-charged cases that differ only in the ion or the ligand, the 2741 changes were off by 121% of their measured mean size, and 93% of the 1754 of a power of ten or more had the right sign. Within one oxidation state, the 2708 changes were off by 120% of their measured mean size, and 93% of the 1736 of a power of ten or more had the right sign. The check of ωB97M-V, whose marks were 2 powers of ten, 50% and 85%, was missed."], "members": [{"member": "chloride, as Cl⁻", "note": "[SnCl₃(H₂O)₃]⁺ + Cl⁻ ⇌ [SnCl₄(H₂O)₂] + H₂O.", "ωB97M-V": 13.2, "PBE0-D3(BJ)": 14.2, "r²SCAN-D4": 13.7, "LC-ωPBE-D3(BJ)": 13.6, "CCSD(T)": 14.5}, {"member": "fluoride, as F⁻", "note": "[SnF₃(H₂O)₃]⁺ + F⁻ ⇌ [SnF₄(H₂O)₂] + H₂O.", "ωB97M-V": 24.4, "PBE0-D3(BJ)": 24.5, "r²SCAN-D4": 25.5, "LC-ωPBE-D3(BJ)": 23.8, "CCSD(T)": 26.2}], "agreement": {"margin": 0.5, "all methods": {"on_each_member's_sign": {"agree": 2, "disagree": 0}, "on_each_pair's_order": {"agree": 1, "disagree": 0}}, "PBE0-D3(BJ) against ωB97M-V": {"on_each_member's_sign": {"agree": 2, "disagree": 0}, "on_each_pair's_order": {"agree": 1, "disagree": 0}, "mean_difference": 0.55, "mean_absolute_difference_as_percent_of_the_mean_size": 2.9, "mean_absolute_difference_in_changes_between_members_as_percent_of_their_mean_size": 8.0}, "r²SCAN-D4 against ωB97M-V": {"on_each_member's_sign": {"agree": 2, "disagree": 0}, "on_each_pair's_order": {"agree": 1, "disagree": 0}, "mean_difference": 0.8, "mean_absolute_difference_as_percent_of_the_mean_size": 4.3, "mean_absolute_difference_in_changes_between_members_as_percent_of_their_mean_size": 5.4}, "LC-ωPBE-D3(BJ) against ωB97M-V": {"on_each_member's_sign": {"agree": 2, "disagree": 0}, "on_each_pair's_order": {"agree": 1, "disagree": 0}, "mean_difference": -0.1, "mean_absolute_difference_as_percent_of_the_mean_size": 2.7, "mean_absolute_difference_in_changes_between_members_as_percent_of_their_mean_size": 8.9}, "CCSD(T) against ωB97M-V": {"on_each_member's_sign": {"agree": 2, "disagree": 0}, "on_each_pair's_order": {"agree": 1, "disagree": 0}, "mean_difference": 1.55, "mean_absolute_difference_as_percent_of_the_mean_size": 8.2, "mean_absolute_difference_in_changes_between_members_as_percent_of_their_mean_size": 4.5}}}, {"quantity": "the product's shortest bond from the centre to that ligand, in Å", "methods_and_checks": ["B3LYP-D4 in C-PCM water, with no outer waters. Each species' form was chosen by ωB97M-V, allowing for outer waters, and so needn't be its lowest without them, or in another method."], "members": [{"member": "chloride, as Cl⁻", "note": "In [SnCl₄(H₂O)₂].", "B3LYP-D4": 2.405}, {"member": "fluoride, as F⁻", "note": "In [SnF₄(H₂O)₂].", "B3LYP-D4": 1.97}]}]}